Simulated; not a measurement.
{"formula": "CaBi2RuO8", "space_group": "P2/m", "property": "band gap", "method": {"name": "HSE06, without phonons or spin–orbit coupling", "program": "dft", "known_error": "In our one test on a magnet of a 4d or 5d metal HSE06's gap was about 2 eV wider than the measured one, and in 44 magnetic insulators of 3d metals it missed by 0.7 eV on average."}, "notes": ["Whether the gap is direct is judged in the zone of the magnetic cell, which is twice as large as the crystal's primitive cell and folds its bands.", "Spin–orbit coupling, which is left out, may narrow or close this gap.", "In our tests on 266 insulators with bismuth, it took 0.45 eV off the gap in the median, and up to 1.7.", "HSE06 with spin–orbit coupling isn't set up here for magnets.", "The remaining notes are on the crystal's structure and ground state.", "Without a U, r²SCAN can turn an insulating oxide or halide with moments into a metal.", "The magnetic orders were compared without spin–orbit coupling, which is strong on Ru, and can change which is lowest.", "r²SCAN can give a metal moments that are too large, or that the real one lacks, and can choose the wrong order."], "caution": "Some of these results are doubtful; see the notes after them.", "values": {"band_gap_eV": 0.2, "gap_type": "direct", "least_direct_gap_eV": 0.2, "band_gap_with_spin_orbit_eV": null}, "structure": {"cell": {"a": 4.887, "b": 6.739, "c": 4.892, "beta": 91.77}, "sites": [["Ca", "1a", 0, 0, 0], ["Bi", "2l", 0.5, 0.2537, 0.5], ["Ru", "1b", 0, 0.5, 0], ["O", "2m", 0.3157, 0, 0.6806], ["O", "2n", 0.2836, 0.5, 0.7112], ["O", "4o", 0.1905, 0.2832, 0.1867]], "relaxed_in": "r²SCAN", "starting_structure": "a calculated one from the Alexandria database"}, "ground_state": {"method": "r²SCAN", "program": "dft", "energy_above_hull_meV_per_atom": 94, "band_gap_eV": 0.0, "band_gap_with_spin_orbit_eV": 0.0, "magnetic_order": "antiferromagnetic"}, "notes_on_the_results": {"notes": ["HSE06 can hold up moments and open a false gap in a compound of a 4d or 5d metal that is really a metal, as many ruthenates and molybdates are.", "The remaining notes are on the crystal's structure and ground state.", "The crystal's structure is within 0.1 Å of space group Cmmm."]}, "run_times": {"this_property": ["HSE06 single point with band energies, 4 runs (24 atoms, 54 k-points, spin-polarised): from 80 s (bands at 6 k-points) to 2.0 min (bands at 10 k-points) on 16 vCPUs (AMD EPYC), summing to 6.7 min.", "PBEsol+U single point (24 atoms, 12 k-points, spin-polarised): 8 s on 4 vCPUs (AMD EPYC).", "HSE06 single point (24 atoms, 54 k-points, spin-polarised): 75 s on 16 vCPUs (AMD EPYC).", "Together these used 2.1 vCPU-hours."]}}